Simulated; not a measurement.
{"formula": "CdBeTe2", "space_group": "P-4m2", "property": "piezoelectric response", "method": {"name": "r²SCAN+rVV10, from the Berry phases and stresses of strained cells, the Born charges and the vibrations at Γ, at 0 K, with the response to a field in r²SCAN", "program": "dft", "known_error": "In our tests of r²SCAN on three crystals like wurtzite, d₃₃ was 2 to 20% from the measured one, and a soft crystal's coefficients, or those whose electrons' and atoms' parts largely cancel, can be much further off."}, "notes": ["The coefficients are the independent ones of one domain, in Voigt's notation, with x along a and y in the plane of a and b. e is for a held strain, and d for a free crystal. Both change sign in the inverted crystal.", "The values leave out spin–orbit coupling.", "The remaining notes are on the crystal's structure and ground state.", "The gap in r²SCAN+rVV10 is typically 20 to 30% too narrow, by our tests.", "With spin–orbit coupling a gap in r²SCAN+rVV10 is usually too narrow, so it needn't be nearer the real one than the gap without."], "caution": "Some of these results are doubtful; see the notes after them.", "structure": {"cell": {"a": 4.233, "c": 6.265}, "sites": [["Cd", "1a", 0, 0, 0], ["Be", "1c", 0.5, 0.5, 0.5], ["Te", "2g", 0, 0.5, 0.2901]], "relaxed_in": "r²SCAN+rVV10", "starting_structure": "a calculated one from the Open Quantum Materials Database"}, "values": {"largest_longitudinal_e_C_per_m2": 0.01, "largest_longitudinal_d_pC_per_N": 0.1, "largest_shear_d_pC_per_N": 0.5, "size_of_hydrostatic_d_pC_per_N": 0.0, "largest_longitudinal_g_mV_m_per_N": 1.6, "largest_thickness_coupling_k2_percent": 0.0, "largest_shear_thickness_coupling_k2_percent": 0.0, "largest_clamped_film_e31f_C_per_m2": 0.01, "largest_harvesting_figure_GPa": 0.0, "e_C_per_m2": {"e15": -0.01, "e31": 0.01}, "d_pC_per_N": {"d15": -0.5, "d31": 0.1}, "elastic_constants_GPa": {"C11": 84.3, "C12": 23.4, "C13": 40.9, "C33": 79.1, "C44": 27.7, "C66": 14.5}}, "ground_state": {"method": "r²SCAN+rVV10", "program": "dft", "energy_above_hull_meV_per_atom": 57, "magnetic_order": "none"}, "notes_on_the_results": {"notes": ["The longitudinal e is largest in size along (x, y, z) = (0.82, 0.00, 0.58), at −0.01 C/m². Of that, +0.70 comes from the electrons with the atoms held, and −0.71 from the atoms' shifts.", "A plate's most nearly longitudinal thickness vibration has a coupling k² of under 0.1%, however the plate is cut. A shear thickness vibration's k² is under 0.1% in any cut.", "In a film that its substrate holds in the plane, the transverse coefficient e₃₁,f, which is the charge on its faces for a stretch in the plane, is up to 0.01 C/m² in size, with the film's normal along (x, y, z) = (0.72, 0.00, 0.70). The harvesting figure e₃₁,f²/ε is under 0.1 GPa.", "In size, the largest longitudinal d is 0.1 pC/N, along (x, y, z) = (0.82, 0.00, 0.58). The largest voltage coefficient g of a plate with electrodes on its faces, which is d over the free crystal's permittivity, both along its normal, is 1.6 mV m/N, along (x, y, z) = (0.81, 0.00, 0.58). The largest shear coefficient of any cut is 0.5 pC/N in size, with the field along a, and the shear in a plane that contains the field. The crystal isn't polar, so an equal pressure on all sides gives no polarisation.", "No total e here reaches 0.1 C/m², and two programs' values can differ by 0.02 C/m², so e and the figures that follow from it are rough.", "The remaining notes are on the crystal's structure and ground state.", "Another structure of this formula, one built by analogy in space group I-42d, lies 39 meV per atom below the crystal."]}, "run_times": {"this_property": ["r²SCAN+rVV10 finite-difference Γ-point phonons with their ground state (4 atoms, 150 k-points): 22 s on 16 vCPUs (Intel Xeon).", "r²SCAN DFPT permittivity and Born charges with their ground state (4 atoms, 150 k-points, further k-points of its own for the field's response): 40 s on 4 vCPUs (Intel Xeon).", "r²SCAN+rVV10 single point with Berry-phase polarisation, 5 runs (4 atoms, 144 k-points): 10 to 15 s each on 4 vCPUs (Intel Xeon), summing to 64 s.", "Together these used 13 vCPU-minutes."]}}